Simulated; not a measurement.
{"formula": "K4Mg3Cl10", "space_group": "I4/mmm", "property": "Bader charges", "method": {"name": "r²SCAN+rVV10, with Bader's analysis of the density", "program": "our DFT code", "known_error": "In our tests on over 100 crystals, our DFT code's and VASP's mean charges of an element differed by 0.01 e in the median, and by about 0.3 e at most, in perchlorates, where our DFT code's match a calculation with all the electrons."}, "notes": ["A Bader charge is not an oxidation state: in a salt it's usually smaller, and in an alloy it also counts how the atoms share the space.", "Our own script averages the atoms' charges, and gives any maximum of the density on a bond between two like atoms of a non-metal or metalloid to those atoms.", "The remaining notes are on the crystal's structure and ground state.", "The gap of a halide in r²SCAN+rVV10 is typically 25 to 35% too narrow, by our tests."], "structure": {"cell": {"a": 4.926, "c": 35.095}, "sites": [["K", "4e", 0, 0, 0.2992], ["K", "4e", 0, 0, 0.4312], ["Mg", "2a", 0, 0, 0], ["Mg", "4e", 0, 0, 0.1423], ["Cl", "4c", 0, 0.5, 0], ["Cl", "4e", 0, 0, 0.0704], ["Cl", "4e", 0, 0, 0.212], ["Cl", "8g", 0, 0.5, 0.1392]], "relaxed_in": "r²SCAN+rVV10", "starting_structure": "a calculated one from the Alexandria database"}, "values": {"mean_charges_e": {"K": 0.88, "Mg": 1.74, "Cl": -0.88}, "mean_basin_volumes_Å3": {"K": 21.9, "Mg": 5.3, "Cl": 31.9}}, "ground_state": {"method": "r²SCAN+rVV10", "program": "our DFT code", "energy_above_hull_meV_per_atom": 18, "magnetic_order": "none"}, "run_times": {"this_property": ["Our DFT code, r²SCAN+rVV10 single point with Bader charges (17 atoms, 128 k-points): 54 s on 4 vCPUs (Intel Xeon)."]}}